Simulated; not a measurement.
{"formula": "Ti3NiRh2GaAl2", "space_group": "Amm2", "property": "optical response and colour of a metal", "method": {"name": "r²SCAN", "program": "dft", "known_error": "In our tests on 21 metals, its reflectance near 633 nm missed the measured one by 4 percentage points in the median, but by 19 to 28 in copper, TiN and AuAl₂, and in an earlier test by 38 in VN."}, "notes": ["The spectrum is that of independent particles, without local fields or spin–orbit coupling. The free electrons' damping isn't calculated, but taken as 0.1 eV. The transitions between bands are smeared by 0.1 eV, and their lifetimes, which would smooth peaks and dips, are left out.", "A reflectance is a flat surface's at normal incidence, and the colour is that of its mirror reflection in daylight. They and ε are means over polarisations. The film is free-standing and has that mean ε, and the sunlight is AM1.5G. The sphere is far smaller than the wavelength, and a value for a range is a mean over photon energy.", "The lowest plasmon is taken as the first energy at which ε₁ rises through zero with an ε₂ under 2, or under 5 if that zero is sharp. The strongest peak of energy loss can lie far higher. Over 8 eV ε₁ often grazes zero, so the plasmon can be many eV wide, and another zero could have counted. Its energy hasn't been tested against measurement."], "values": {"unscreened_plasma_energy_of_free_electrons_eV": 1.45, "least_unscreened_plasma_energy_over_polarisations_eV": 0.71, "polarisation_of_plasmon_and_onset": "along a", "lowest_plasmon_eV": 14.49, "interband_onset_eV": null, "reflectance_percent": {"450 nm": 57, "550 nm": 54, "633 nm": 55, "650 nm": 55}, "permittivity_at_633_nm": {"ε1": 5.4, "ε2": 27}, "interband_ε2": {"0.5 eV": 22, "0.75 eV": 35, "1 eV": 56, "1.25 eV": 44, "1.5 eV": 34, "2 eV": 27, "3 eV": 21, "5 eV": 10}, "colour_CIELAB": {"L*": 79, "a*": 1, "b*": -1, "C*": 2}, "sunlight_absorbed_by_an_opaque_piece_percent": 42, "daylight_through_a_10_nm_film_percent": 19, "width_of_hyperbolic_range_eV": 0.0, "absorption_of_a_small_sphere_in_water_um2_per_um3": {"400 to 700 nm": 11, "700 to 1350 nm": 3.4}, "mean_interband_ε2_from_800_to_2500_nm": 41}, "structure": {"cell": {"a": 3.022, "b": 12.206, "c": 7.105}, "sites": [["Ti", "2a", 0, 0, 0], ["Ti", "4d", 0, 0.1931, 0.4107], ["Ni", "2a", 0, 0, 0.6024], ["Rh", "4e", 0.5, 0.1692, 0.1029], ["Ga", "2b", 0.5, 0, 0.336], ["Al", "4e", 0.5, 0.131, 0.7399]], "relaxed_in": "r²SCAN", "starting_structure": "a calculated one from the Open Quantum Materials Database"}, "ground_state": {"method": "r²SCAN", "program": "dft", "energy_above_hull_meV_per_atom": 43, "magnetic_order": "none"}, "notes_on_the_results": {"notes": ["The free electrons' plasma energy is 1.45 eV (2.3 along a, 0.7 along b and 0.7 along c). The plasmon is given for light polarised along a, where the crystal conducts best. That polarisation's ε₁ first rises through zero at 0.30 eV, but with an ε₂ of 53 that is too damped to count as a plasmon. The lowest zero that is sharp, or has little loss, is the plasmon at 14.49 eV.", "Up to 8 eV, the mean ε₂ of the transitions between bands has a local peak of 58 at 1.0 eV. For light polarised along a, the ε₂ of the transitions between bands is already over 1 at 0.3 eV, the lowest energy that is looked at, so no onset is given. A clear window, in which it stays under 1 just above the plasmon, is looked for only where the plasmon lies under 5 eV.", "At 633 nm, depending on the polarisation, it reflects 48% along a, 58% along b and 58% along c, a contrast of 10 points.", "The absorption of a small sphere of it in water has no strong, clear peak between 0.5 and 5 eV, but rises to 53 μm² per μm³ by 5 eV. The sphere's plasmon needs ε₁ near −3.5 and a small ε₂.", "From 2.13 eV to 4.08 eV, ε₁ is negative for one polarisation and positive for another, and that is the widest of several such stretches. But to count as hyperbolic it has to be larger in size than ε₂ in both, and no such range is 0.05 eV wide. Within that stretch it comes nearest at 3.80 eV, where ε is −7.1 + 14i along a, 4.5 + 14i along b and 4.4 + 15i along c."]}, "run_times": {"this_property": ["r²SCAN single point with independent-particle optics (9 atoms, 432 k-points, 108-point k-mesh for the optics, 125 bands, k·p interpolation between the k-points): 1.8 min on 4 vCPUs (AMD EPYC)."]}}